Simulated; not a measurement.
{"formula": "Pd2B", "space_group": "Pnnm", "property": "barrier to an atom's migration", "of": {"atom": "Pd", "mechanism": "vacancy", "path": "the easiest that leads in all three directions"}, "method": {"name": "r²SCAN in a supercell, on paths from nudged elastic bands in the learned potential PET-MAD", "program": "The DFT code, with UPET 0.3.1 and ASE 3.30 for the paths", "known_error": "For vacancies in eight pure metals in our tests, plain r²SCAN missed measured barriers by 0.12 eV on average."}, "notes": ["The barrier is the least energy, above the lowest form of one isolated vacancy, at which the hops that were found join into one network in three directions. The energy to make the vacancy, its binding to other defects, and zero-point motion are left out.", "The supercell has 48 atoms and repeats every 9.4 Å, with the crystal's lattice held. The vacancy is neutral, since the crystal is a metal.", "The potential's own figures and the size corrections come from structures that the learned potential PET-MAD relaxed and DFT didn't. The potential was trained on r²SCAN.", "Each energy has its own size correction, for the strain between the defect and its periodic copies, which the potential finds in a cell of 288 atoms.", "The limiting hop is that of DFT's path, and needn't be the one that sets the potential's own barrier.", "The search follows a limited number of forms and hops, and can miss a lower path.", "Fixed settings of the search for hops, unless a run says otherwise: BFGS relaxes the defect's forms to 0.015 eV/Å or for 150 steps, whichever comes first. Each hop is first relaxed halfway along, in up to 5 of the roomiest ways past the atoms in between. Only hops that may bear on a barrier, and a few more, get a band, by one of those ways. Another way gets one only if its middle lies below that band's top, so a lower way can be missed. A band starts with 5 to 9 images between its ends, and has springs of 1 eV/Å² and the improved tangent. FIRE moves it to 0.3 eV/Å or for 25 steps, and then, with its top image climbing and looser limits for the others, to 0.04 eV/Å or for 80 steps. A band that passes a resting place is split there. A top image that hasn't settled is then moved on its own, by BFGS. A hop is given up if its ends relax to other places, if over 0.12 eV/Å is left on its top image, or if an atom jumps over 2.2 Å between images. In a larger cell BFGS relaxes each form and saddle to 0.01 eV/Å or for 110 steps, with a saddle kept from moving along its band. Any band still running 120 minutes into the search is stopped, and so is any relaxation at 180 minutes.", "Fixed settings of DFT's correction of a hop: it takes up to 10 quasi-Newton steps, which start from the potential's force constants and move no atom over 0.2 Å. They end once the next is predicted to change the energy by under 0.02 eV, or 0.06 after the last that is allowed, and that change is added. A saddle whose first forces reach 0.15 eV/Å (rms) is also tested by a step off it, if any step is left."], "values": {"barrier_in_all_three_directions_eV": 1.12, "hops_calculated_in_DFT": [{"between": "two Pd sites", "length_Å": 2.99, "saddle_above_the_lowest_form_eV": 1.02}, {"between": "two Pd sites", "length_Å": 2.89, "direction": "in the ab plane", "saddle_above_the_lowest_form_eV": 1.12}], "neighbours_of_the_moving_atom": {"at_the_limiting_saddle": "6 B at 2.44 to 2.68 Å and 4 Pd at 2.76 Å", "nearest_other_atom_there": "Pd at 3.46 Å", "nearest_B_there_had_they_not_moved": "2.57 to 2.83 Å", "nearest_B_when_it_is_on_its_lattice_site": "3 at 2.12 Å"}, "size_correction_in_the_barrier_eV": 0.02, "by_the_learned_potential_alone": {"barrier_in_all_three_directions_eV": 0.9, "energies_along_the_limiting_hop_without_size_correction_eV": [0.0, 0.15, 0.55, 0.85, 0.53, 0.13, 0.0], "limiting_hop_bows_by_Å": 0.0}}, "structure": {"cell": {"a": 4.701, "b": 5.147, "c": 3.145}, "sites": [["Pd", "4g", 0.2547, 0.3437, 0], ["B", "2a", 0, 0, 0]], "relaxed_in": "r²SCAN", "starting_structure": "a measured one from the Crystallography Open Database"}, "ground_state": {"method": "r²SCAN", "program": "dft", "energy_above_hull_meV_per_atom": 0, "magnetic_order": "none"}, "notes_on_the_results": {"notes": ["For the vacancy, DFT's energy is that of a structure which the potential relaxed and DFT didn't, since DFT's forces on it were already small.", "On the potential's vacancy and saddle, r²SCAN found forces of 0.07 eV/Å (rms). Relaxing the saddle in r²SCAN moved atoms by up to 0.04 Å. That took 1 step for the saddle.", "Of 9 candidate hops, the potential has a finished band for 4. With no correction for the cell's size, it has the limiting hop's top at 0.85 eV. The lowest hops that this calculation left to the potential are one of 3.02 Å along ⟨011⟩, with its top at 1.17 eV; one of 3.15 Å along c, at 1.32 eV. Those with no finished band include one of 2.81 Å in the ab plane, whose roughly relaxed middle lies at 2.17 eV.", "The easiest path, which crosses the crystal in the ac plane, takes 1.02 eV, by a calculation that rests partly on structures which only the potential relaxed.", "In the supercell the potential has 0.93 eV for the saddle that limits its own easiest path, and on the same structures, with no atom moved, a second potential, PET-OMat, has 1.02 eV."]}, "run_times": {"this_property": ["The learned potential PET-MAD, relaxations and nudged elastic bands for a vacancy's hops, then single points of the smaller cell in PET-OMat (47 atoms, at least 4 paths, minima and saddles relaxed again with 287 atoms): 2.7 min on 16 vCPUs (AMD EPYC).", "The learned potential PET-MAD, finite-difference Hessian to precondition DFT's steps, 3 runs (47 atoms): 43 to 46 s each on 4 vCPUs (AMD EPYC), summing to 2.2 min.", "r²SCAN single point, 5 runs (47 atoms, 96 k-points): 28 s to 2.1 min each on 16 vCPUs (AMD EPYC), summing to 5.8 min.", "Together these used 2.4 vCPU-hours."]}}